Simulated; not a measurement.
{"formula": "V2MnFe", "space_group": "P4/mmm", "property": "Bader charges", "method": {"name": "r²SCAN, with Bader's analysis of the density", "program": "our DFT code", "known_error": "In our tests on over 100 crystals, our DFT code's and VASP's mean charges of an element differed by 0.01 e in the median, and by about 0.3 e at most, in perchlorates, where our DFT code's match a calculation with all the electrons."}, "notes": ["A Bader charge is not an oxidation state: in a salt it's usually smaller, and in an alloy it also counts how the atoms share the space.", "Our own script averages the atoms' charges, and gives any maximum of the density on a bond between two like atoms of a non-metal or metalloid to those atoms.", "Electrons between the atoms, as in an electride, count as an atom's unless the density has a maximum there.", "The remaining notes are on the crystal's structure and ground state.", "r²SCAN puts the magnetic metals Cr, Fe and Co too low in energy beside many of their compounds, so one that has been made can seem unstable, most of all where that element is among its competing phases.", "r²SCAN can give a metal moments that are too large, or that the real one lacks, and can choose the wrong order.", "r²SCAN's large moments on V made several metals' volumes over 5% too large in our tests."], "structure": {"cell": {"a": 2.98, "c": 5.973}, "sites": [["V", "2g", 0, 0, 0.2538], ["Mn", "1c", 0.5, 0.5, 0], ["Fe", "1d", 0.5, 0.5, 0.5]], "relaxed_in": "r²SCAN", "starting_structure": "a calculated one from the Alexandria database"}, "values": {"mean_charges_e": {"V": 0.68, "Mn": -0.56, "Fe": -0.79}, "mean_basin_volumes_Å3": {"V": 11.4, "Mn": 14.9, "Fe": 15.2}}, "ground_state": {"method": "r²SCAN", "program": "our DFT code", "energy_above_hull_meV_per_atom": 15, "magnetic_order": "ferrimagnetic"}, "run_times": {"this_property": ["Our DFT code, r²SCAN single point with Bader charges (4 atoms, 3,872 k-points, spin-polarised): 75 s on 4 vCPUs (AMD EPYC)."]}}